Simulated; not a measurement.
{"formula": "Rb5(HF2)F4·2H2O", "space_group": "Pccn", "property": "Bader charges", "method": {"name": "r²SCAN, with Bader's analysis of the density", "program": "our DFT code", "known_error": "In our tests on over 100 crystals, our DFT code's and VASP's mean charges of an element differed by 0.01 e in the median, and by about 0.3 e at most, in perchlorates, where our DFT code's match a calculation with all the electrons."}, "notes": ["Sites are numbered by element in the order of the structure's list, and are given only where an element's atoms differ by 0.05 e or more.", "A Bader charge is not an oxidation state: in a salt it's usually smaller, and in an alloy it also counts how the atoms share the space.", "Our own script averages the atoms' charges, and gives any maximum of the density on a bond between two like atoms of a non-metal or metalloid to those atoms.", "The remaining notes are on the crystal's structure and ground state.", "The gap in r²SCAN is typically 20 to 30% too narrow, by our tests."], "values": {"mean_charges_e": {"Rb": 0.9, "O": -1.33, "H": 0.65, "F": -0.85}, "charges_of_unlike_sites_e": {"H1": 0.73, "H2": 0.63, "H3": 0.64}, "mean_basin_volumes_Å3": {"Rb": 25.7, "O": 19.4, "H": 1.4, "F": 17.8}}, "structure": {"cell": {"a": 11.864, "b": 13.443, "c": 7.05}, "sites": [["Rb", "4c", 0.25, 0.25, 0.1838], ["Rb", "8e", 0.0486, 0.6645, 0.1385], ["Rb", "8e", 0.1588, 0.5171, 0.6067], ["O", "8e", 0.0626, 0.0466, 0.7197], ["H", "4d", 0.25, 0.75, 0.3668], ["H", "8e", 0.0631, 0.0995, 0.8183], ["H", "8e", 0.1079, 0.0698, 0.6094], ["F", "8e", 0.0478, 0.1664, 0.002], ["F", "8e", 0.1757, 0.1021, 0.4307], ["F", "8e", 0.2348, 0.6666, 0.8655]], "relaxed_in": "r²SCAN", "starting_structure": "a calculated one from the Materials Project"}, "ground_state": {"method": "r²SCAN", "program": "our DFT code", "energy_above_hull_meV_per_atom": 0, "magnetic_order": "none"}, "run_times": {"this_property": ["Our DFT code, r²SCAN single point with Bader charges (72 atoms, 54 k-points): 50 s on 16 vCPUs (AMD EPYC)."]}}